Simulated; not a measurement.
{"material": "Pm-3m LaPd₃(111) on I4/mmm WSi₂(110)", "family": "joints between two conductors", "design": {"substrate": "WSi2", "film": "LaPd3", "fit": 1}, "method": "One abrupt interface between two stoichiometric slabs in vacuum, at 0 K, with the film strained to the substrate. Indices are on the axes of each space group's standard setting. Each crystal was relaxed beforehand in r²SCAN+rVV10 in VASP. The learned potential PET-MAD ranked its faces and endings, and with D3 chose the arrangement, and but for magnetic metals and some other magnets set the film's thinning and inner displacements and each slab's far face, which DFT holds as they are. r²SCAN+rVV10 in our DFT code (PAW, 480 eV, dipole correction) relaxed up to 6 Å on each side of the interface, and the same atoms of each slab alone, for up to three pairs of endings. The values are those of the pair with the highest work of separation less the cost of its two cuts, which is the potential's less what the bare slabs gain in DFT.", "check_against_measurements": {"summary": "The works were compared with published values for 30 pairs. The 6 pairs of solid elements, whose values rest on estimated surface energies, were 0.27 J/m² off (root mean square), but the 24 of a metal on a carbide, nitride or boride, mostly measured as liquid drops and then raised by 28% (the median by which the solid metals' calculated surface energies exceed their liquids' measured surface tensions), were 1.3 J/m² too high on average, and their differences hardly beat predicting none (1.15 against 1.26 J/m²). The work functions of 41 faces, nearly all of elements, were 0.31 eV off, and 0.11 eV too low on average. Works between other compounds, and the distance, are unchecked. About a fifth of the library was added after this comparison: most of its magnets, ordered alloys and semimetals, every crystal of over 24 atoms, and those with Pr, Nd or a noble gas.", "properties": {"work of separation": {"bar": "missed, with an error in a change of 1.18 J/m², against a bar of 0.45 and 1.44 for predicting no change", "least_change_taken_as_resolved": "1.45 J/m²"}, "contact potential": {"bar": "missed, with an error in a change of 0.41 eV, against a bar of 0.30 and 0.82 for predicting no change", "least_change_taken_as_resolved": "0.45 eV"}}}, "warnings": ["Nothing tests how far the two crystals would react in time, or whether this interface could be grown. Other faces, endings or oxygen contents can give very different values."], "substrate": {"formula": "WSi2", "space_group": "I4/mmm", "lattice_lengths_A": [3.204, 3.204, 7.795], "face": "(110)", "cells_in_the_ending": 1, "outer_planes_before_relaxing": "WSi₂, WSi₂ at 2.3 Å", "on_the_relaxed_bare_face": "each element's outermost atom lies at a depth of 0.0 Å for Si and 0.1 Å for W", "bare_work_function_eV": 4.3}, "film": {"formula": "LaPd3", "space_group": "Pm-3m", "lattice_lengths_A": [4.184, 4.184, 4.184], "face": "(111)", "cells_in_the_ending": 1, "outer_planes_before_relaxing": "LaPd₃, LaPd₃ at 2.4 Å", "on_the_relaxed_bare_face": "each element's outermost atom lies at a depth of 0.0 Å for La and 0.2 Å for Pd", "note": "The lattice lengths are the unstrained crystal's, and the bare levels the strained film's.", "bare_work_function_eV": 3.7}, "fit": "4 cells of LaPd₃(111) on 7 of WSi₂(110), with [1-10] along [1-13], in 123.6 Å² and 206 atoms; the film is strained by +1.3% and +0.6% in the plane and −0.7% along its normal", "values": {"work_of_separation_J_per_m2": 2.92, "shortest_distance_across_A": 2.39, "contact_potential_eV": -0.6}, "standard_errors": {}, "definitions": {"work_of_separation_J_per_m2": "The energy to part the interface into two relaxed slabs, with the film still strained.", "shortest_distance_across_A": "The shortest distance between an atom of the substrate and one of the film.", "contact_potential_eV": "The film's work function less the substrate's, on the bare faces that join."}, "search": ["the learned potential PET-MAD, with D3's dispersion, relaxed 32 placings, and has a work of separation of 3.02 J/m² for this one", "WSi₂ ends, before relaxing and in one cell of its face, in WSi₂, WSi₂ at 2.3 Å", "LaPd₃ ends, before relaxing and in one cell of its face, in LaPd₃, LaPd₃ at 2.4 Å"], "other_endings": [], "bonding": "shortest distance across 2.39 Å (Pd–Si, the film's atom first); contacts within 1.17 times their covalent radii and 0.7 Å of both atoms' shortest: Pd–Si 12.9 per nm² at 2.39–2.92 Å, Pd–W 8.1 per nm² at 2.66–3.10 Å, La–Si 3.2 per nm² at 2.87–3.15 Å, La–W 3.2 per nm² at 3.03–3.33 Å", "structure": {"cell_A": [[-11.247, 3.917, 0.0], [2.186, -11.751, 0.0], [0.0, 0.0, 38.4]], "symbols": "W Si Si W Si Si W Si Si W Si Si W Si Si W Si Si W Si Si W Si Si W Si Si W Si Si W Si Si W Si Si W Si Si W Si Si W Si Si W Si Si W Si Si W Si Si W Si Si W Si Si W Si Si W Si Si W Si Si W Si Si W Si Si W Si Si W Si Si W Si Si W Si Si W Si Si W Si Si W Si Si W Si Si W Si Si W Si Si W Si Si W Si Si W Si Si W Si Si W Si Si W Si Si W Si Si La Pd Pd Pd La Pd Pd Pd La Pd Pd Pd La Pd Pd Pd La Pd Pd Pd La Pd Pd Pd La Pd Pd Pd La Pd Pd Pd La Pd Pd Pd La Pd Pd Pd La Pd Pd Pd La Pd Pd Pd La Pd Pd Pd La Pd Pd Pd La Pd Pd Pd La Pd Pd Pd La Pd Pd Pd La Pd Pd Pd La Pd Pd Pd La Pd Pd Pd", "substrate_atoms": 126, "positions_from_the_learned_potential_A": [[-3.41, -5.88, 7.63], [-5.69, -4.55, 7.47], [-1.14, -7.19, 7.47], [-0.04, -7.83, 9.82], [-2.29, -6.53, 9.75], [-4.54, -5.22, 9.75], [-3.42, -5.88, 12.03], [-5.67, -4.57, 12.03], [-1.16, -7.19, 12.03], [-0.05, -7.83, 14.27], [-2.3, -6.53, 14.28], [-4.53, -5.23, 14.28], [-3.42, -5.89, 16.49], [-5.66, -4.58, 16.55], [-1.16, -7.19, 16.56], [-4.54, -7.86, 18.76], [-2.26, -6.45, 18.74], [-4.54, -5.24, 18.79], [-5.64, -1.96, 7.63], [-7.92, -0.64, 7.47], [-3.37, -3.27, 7.47], [-2.28, -3.91, 9.82], [-4.52, -2.61, 9.75], [-6.77, -1.3, 9.75], [-5.65, -1.96, 12.03], [-7.9, -0.65, 12.03], [-3.39, -3.27, 12.03], [-2.28, -3.92, 14.28], [-4.53, -2.61, 14.28], [-6.76, -1.31, 14.28], [-5.65, -1.96, 16.5], [-7.89, -0.65, 16.55], [-3.41, -3.26, 16.56], [-6.8, -3.95, 18.68], [-4.58, -2.68, 18.95], [-6.76, -1.34, 18.83], [-7.87, 1.96, 7.63], [-10.15, 3.28, 7.47], [-5.6, 0.64, 7.47], [-4.51, 0.0, 9.82], [-6.75, 1.31, 9.75], [-9.0, 2.61, 9.75], [-7.88, 1.96, 12.03], [-10.13, 3.27, 12.03], [-5.62, 0.65, 12.03], [-4.5, -0.0, 14.28], [-6.75, 1.3, 14.26], [-8.99, 2.6, 14.27], [-7.86, 1.95, 16.48], [-10.15, 3.28, 16.5], [-5.62, 0.64, 16.54], [-9.01, -0.0, 18.72], [-6.74, 1.25, 18.87], [-8.98, 2.61, 18.57], [-10.15, -1.96, 7.63], [-1.18, -4.55, 7.47], [-7.88, -3.27, 7.47], [-6.78, -3.91, 9.82], [-9.03, -2.61, 9.75], [-0.03, -5.22, 9.75], [1.09, -5.88, 12.03], [-1.16, -4.57, 12.03], [-7.9, -3.27, 12.03], [-6.78, -3.92, 14.27], [-9.04, -2.61, 14.27], [-0.03, -5.22, 14.26], [1.08, -5.87, 16.47], [-1.16, -4.56, 16.54], [-7.88, -3.29, 16.5], [-0.05, -7.82, 18.75], [-9.05, -2.62, 18.56], [-0.03, -5.17, 18.89], [-1.14, -1.96, 7.63], [-3.41, -0.64, 7.47], [-10.11, 0.64, 7.47], [-9.01, 0.0, 9.82], [-0.02, -2.61, 9.75], [-2.26, -1.3, 9.75], [-1.14, -1.96, 12.03], [-3.39, -0.65, 12.03], [-10.13, 0.65, 12.03], [-9.02, -0.0, 14.27], [-0.02, -2.61, 14.28], [-2.26, -1.31, 14.28], [-1.13, -1.95, 16.5], [-3.38, -0.66, 16.56], [-10.14, 0.65, 16.55], [-2.28, -3.89, 18.67], [-0.01, -2.6, 18.85], [-2.21, -1.26, 18.88], [-1.18, -9.79, 7.63], [-3.46, -8.47, 7.47], [1.09, -11.11, 7.47], [-9.06, -7.83, 9.82], [-0.06, -10.44, 9.75], [-2.31, -9.14, 9.75], [-1.18, -9.79, 12.03], [-3.44, -8.48, 12.03], [1.07, -11.1, 12.03], [-0.0, -0.0, 14.27], [-0.07, -10.44, 14.28], [-2.3, -9.14, 14.28], [-1.18, -9.79, 16.49], [-3.44, -8.49, 16.56], [1.07, -11.1, 16.55], [-4.49, -0.03, 18.68], [-0.05, -10.43, 18.8], [-2.33, -9.21, 18.74], [-7.92, -5.88, 7.63], [1.05, -8.47, 7.47], [-5.65, -7.19, 7.47], [-4.55, -7.83, 9.82], [-6.8, -6.53, 9.75], [-9.04, -5.22, 9.75], [-7.92, -5.88, 12.03], [1.07, -8.48, 12.03], [-5.67, -7.19, 12.03], [-4.55, -7.84, 14.27], [-6.81, -6.53, 14.28], [-9.04, -5.23, 14.28], [-7.92, -5.88, 16.5], [1.07, -8.49, 16.56], [-5.66, -7.19, 16.56], [-9.04, -7.8, 18.69], [-6.78, -6.54, 18.87], [-9.08, -5.21, 18.89], [0.53, -4.19, 30.93], [-5.67, 0.69, 30.73], [-8.44, 1.66, 30.73], [-7.9, -1.23, 30.73], [-8.48, -2.89, 28.43], [-9.07, 0.04, 28.44], [-6.19, -0.96, 28.44], [-0.03, -5.78, 28.44], [-7.33, 0.37, 26.05], [-1.16, -4.52, 26.05], [-9.6, -1.58, 26.05], [-10.15, 1.35, 26.05], [0.53, -4.19, 23.67], [-5.67, 0.72, 23.67], [-8.44, 1.7, 23.71], [-7.88, -1.26, 23.69], [-8.53, -2.85, 21.34], [-8.9, 0.06, 21.38], [-0.76, -2.84, 21.18], [-0.1, -5.94, 21.19], [-5.1, -2.23, 30.93], [-0.05, -1.26, 30.73], [-2.81, -0.3, 30.73], [-2.27, -3.19, 30.73], [-2.86, -4.85, 28.43], [-3.45, -1.91, 28.44], [-0.56, -2.92, 28.44], [-5.65, -3.82, 28.44], [-1.71, -1.58, 26.05], [-6.79, -2.56, 26.05], [-3.98, -3.54, 26.05], [-4.52, -0.6, 26.05], [-5.1, -2.22, 23.64], [-0.03, -1.28, 23.65], [-2.81, -0.31, 23.65], [-2.3, -3.18, 23.65], [-2.9, -4.91, 21.45], [-3.42, -1.89, 20.94], [-6.2, -0.8, 21.17], [-5.73, -3.91, 21.25], [1.62, -10.06, 30.93], [-4.58, -5.18, 30.73], [-7.35, -4.21, 30.73], [-6.8, -7.1, 30.73], [-9.57, 2.99, 28.43], [-7.98, -5.83, 28.44], [-5.1, -6.84, 28.44], [-1.12, 0.1, 28.44], [-6.24, -5.5, 26.05], [-0.07, -10.4, 26.05], [-8.51, -7.46, 26.05], [-9.05, -4.52, 26.05], [1.65, -10.09, 23.65], [-4.58, -5.16, 23.69], [-7.37, -4.22, 23.63], [-6.81, -7.1, 23.62], [-9.56, 2.91, 21.35], [-7.91, -5.83, 20.95], [0.44, -8.72, 21.31], [-1.16, -0.05, 21.23], [-4.0, -8.11, 30.93], [1.04, -7.14, 30.73], [-1.72, -6.17, 30.73], [-1.18, -9.06, 30.73], [-3.95, 1.03, 28.43], [-2.35, -7.79, 28.44], [0.53, -8.8, 28.44], [-6.75, 2.06, 28.44], [-0.62, -7.46, 26.05], [-5.69, -8.44, 26.05], [-2.88, -9.42, 26.05], [-3.43, -6.48, 26.05], [-4.01, -8.09, 23.65], [1.08, -7.13, 23.69], [-1.71, -6.19, 23.67], [-1.18, -9.07, 23.7], [-3.91, 1.1, 21.45], [-2.35, -7.8, 20.83], [-5.18, -6.7, 21.2], [-6.82, 1.99, 21.18]], "relaxed_positions_A": [[-3.41, -5.88, 7.63], [-5.69, -4.55, 7.47], [-1.14, -7.19, 7.47], [-0.04, -7.83, 9.82], [-2.29, -6.53, 9.75], [-4.54, -5.22, 9.75], [-3.42, -5.88, 12.03], [-5.67, -4.57, 12.03], [-1.16, -7.19, 12.03], [-0.05, -7.83, 14.28], [-2.3, -6.53, 14.29], [-4.54, -5.23, 14.29], [-3.43, -5.88, 16.53], [-5.68, -4.56, 16.59], [-1.17, -7.18, 16.56], [-4.54, -7.89, 18.82], [-2.26, -6.4, 18.76], [-4.55, -5.24, 18.86], [-5.64, -1.96, 7.63], [-7.92, -0.64, 7.47], [-3.37, -3.27, 7.47], [-2.28, -3.91, 9.82], [-4.52, -2.61, 9.75], [-6.77, -1.3, 9.75], [-5.65, -1.96, 12.03], [-7.9, -0.65, 12.03], [-3.39, -3.27, 12.03], [-2.28, -3.92, 14.29], [-4.53, -2.6, 14.3], [-6.76, -1.31, 14.3], [-5.66, -1.96, 16.54], [-7.9, -0.65, 16.58], [-3.41, -3.25, 16.59], [-6.81, -3.94, 18.74], [-4.61, -2.7, 19.05], [-6.77, -1.33, 18.88], [-7.87, 1.96, 7.63], [-10.15, 3.28, 7.47], [-5.6, 0.64, 7.47], [-4.51, 0.0, 9.82], [-6.75, 1.31, 9.75], [-9.0, 2.61, 9.75], [-7.88, 1.96, 12.03], [-10.13, 3.27, 12.03], [-5.62, 0.65, 12.03], [-4.51, -0.0, 14.29], [-6.76, 1.3, 14.27], [-8.99, 2.61, 14.29], [-7.87, 1.95, 16.51], [-10.15, 3.28, 16.54], [-5.62, 0.64, 16.57], [-9.03, -0.01, 18.79], [-6.75, 1.27, 18.94], [-8.97, 2.6, 18.62], [-10.15, -1.96, 7.63], [-1.18, -4.55, 7.47], [-7.88, -3.27, 7.47], [-6.78, -3.91, 9.82], [-9.03, -2.61, 9.75], [-0.03, -5.22, 9.75], [1.09, -5.88, 12.03], [-1.16, -4.57, 12.03], [-7.9, -3.27, 12.03], [-6.78, -3.92, 14.28], [-9.04, -2.61, 14.29], [-0.03, -5.22, 14.27], [1.08, -5.87, 16.5], [-1.16, -4.56, 16.56], [-7.89, -3.28, 16.53], [-0.08, -7.78, 18.78], [-9.08, -2.62, 18.6], [-0.04, -5.18, 18.95], [-1.14, -1.96, 7.63], [-3.41, -0.64, 7.47], [-10.11, 0.64, 7.47], [-9.01, 0.0, 9.82], [-0.02, -2.61, 9.75], [-2.26, -1.3, 9.75], [-1.14, -1.96, 12.03], [-3.39, -0.65, 12.03], [-10.13, 0.65, 12.03], [-9.02, 0.0, 14.28], [-0.03, -2.61, 14.3], [-2.26, -1.31, 14.3], [-1.13, -1.95, 16.54], [-3.38, -0.66, 16.6], [-10.14, 0.65, 16.58], [-2.29, -3.9, 18.71], [-0.03, -2.59, 18.9], [-2.2, -1.23, 18.95], [-1.18, -9.79, 7.63], [-3.46, -8.47, 7.47], [1.09, -11.11, 7.47], [-9.06, -7.83, 9.82], [-0.06, -10.44, 9.75], [-2.31, -9.14, 9.75], [-1.18, -9.79, 12.03], [-3.44, -8.48, 12.03], [1.07, -11.1, 12.03], [-0.0, 0.0, 14.28], [-0.07, -10.44, 14.29], [-2.3, -9.14, 14.3], [-1.18, -9.79, 16.53], [-3.44, -8.48, 16.58], [1.07, -11.1, 16.59], [-4.49, -0.01, 18.73], [-0.05, -10.42, 18.89], [-2.34, -9.25, 18.77], [-7.92, -5.88, 7.63], [1.05, -8.47, 7.47], [-5.65, -7.19, 7.47], [-4.55, -7.83, 9.82], [-6.8, -6.53, 9.75], [-9.04, -5.22, 9.75], [-7.92, -5.88, 12.03], [1.07, -8.48, 12.03], [-5.67, -7.19, 12.03], [-4.56, -7.84, 14.28], [-6.81, -6.52, 14.31], [-9.04, -5.23, 14.31], [-7.92, -5.88, 16.55], [1.06, -8.49, 16.59], [-5.67, -7.18, 16.6], [-9.05, -7.8, 18.75], [-6.78, -6.55, 18.94], [-9.1, -5.2, 19.0], [0.55, -4.18, 31.0], [-5.66, 0.7, 30.79], [-8.42, 1.67, 30.8], [-7.88, -1.22, 30.8], [-8.46, -2.88, 28.5], [-9.05, 0.05, 28.51], [-6.17, -0.96, 28.5], [-0.01, -5.77, 28.51], [-7.32, 0.38, 26.11], [-1.14, -4.51, 26.11], [-9.58, -1.58, 26.11], [-10.13, 1.36, 26.11], [0.55, -4.2, 23.72], [-5.68, 0.71, 23.73], [-8.43, 1.72, 23.77], [-7.87, -1.27, 23.75], [-8.5, -2.85, 21.4], [-8.82, 0.1, 21.44], [-0.69, -2.88, 21.21], [-0.12, -5.96, 21.24], [-5.08, -2.22, 31.0], [-0.03, -1.26, 30.79], [-2.8, -0.29, 30.8], [-2.25, -3.18, 30.8], [-2.84, -4.84, 28.5], [-3.43, -1.91, 28.51], [-0.55, -2.92, 28.5], [-5.63, -3.81, 28.51], [-1.69, -1.58, 26.11], [-6.77, -2.56, 26.11], [-3.96, -3.54, 26.11], [-4.5, -0.6, 26.11], [-5.08, -2.21, 23.69], [-0.01, -1.27, 23.72], [-2.79, -0.3, 23.74], [-2.26, -3.16, 23.71], [-2.89, -4.9, 21.51], [-3.4, -1.91, 20.96], [-6.18, -0.82, 21.2], [-5.71, -3.92, 21.32], [1.64, -10.06, 31.0], [-4.56, -5.17, 30.79], [-7.33, -4.21, 30.8], [-6.78, -7.1, 30.8], [-9.56, 2.99, 28.5], [-7.96, -5.82, 28.51], [-5.08, -6.83, 28.5], [-1.1, 0.1, 28.51], [-6.22, -5.49, 26.11], [-0.05, -10.39, 26.11], [-8.49, -7.45, 26.11], [-9.03, -4.51, 26.11], [1.67, -10.09, 23.71], [-4.55, -5.14, 23.75], [-7.34, -4.21, 23.7], [-6.77, -7.09, 23.68], [-9.56, 2.94, 21.42], [-7.91, -5.84, 21.01], [0.46, -8.8, 21.27], [-1.15, -0.1, 21.3], [-3.98, -8.1, 31.0], [1.06, -7.13, 30.79], [-1.7, -6.16, 30.8], [-1.16, -9.06, 30.8], [-3.93, 1.04, 28.5], [-2.33, -7.78, 28.51], [0.55, -8.79, 28.5], [-6.73, 2.06, 28.51], [-0.6, -7.45, 26.11], [-5.68, -8.43, 26.11], [-2.86, -9.41, 26.11], [-3.41, -6.47, 26.11], [-3.97, -8.07, 23.7], [1.08, -7.16, 23.72], [-1.69, -6.16, 23.75], [-1.15, -9.06, 23.74], [-3.9, 1.07, 21.52], [-2.35, -7.82, 20.75], [-5.16, -6.7, 21.21], [-6.76, 2.0, 21.25]], "largest_force_eV_per_A": 0.049}, "run_times": ["structure search with the learned potential PET-MAD and D3 (206 atoms): 242 s on 16 vCPUs (AMD EPYC).", "r²SCAN+rVV10 relaxation of a slab in our DFT code, 3 runs (80 to 206 atoms): 128 to 1,305 s each on 16 vCPUs (Intel Xeon).", "r²SCAN+rVV10 single point of a slab in our DFT code (206 atoms): 630 s on 60 vCPUs (Intel Xeon).", "r²SCAN+rVV10 single point of a slab in our DFT code, 2 runs (80 to 126 atoms): 174 to 289 s each on 16 vCPUs (Intel Xeon)."]}